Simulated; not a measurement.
{"formula": "YAuSnSeS2", "space_group": "Cmcm", "property": "electronic permittivity and Born charges", "method": {"name": "HSE06 perturbation theory, with the ions held, on the structure from r²SCAN+rVV10", "program": "dft", "known_error": "In our tests of HSE06 on 19 crystals without moments, the electronic permittivity was typically 2% from the measured one, and at worst 35% too low."}, "notes": ["The values leave out spin–orbit coupling."], "caution": "Some of these results are doubtful; see the notes after them.", "values": {"electronic_permittivity": null, "refractive_index": null, "principal_refractive_indices": null, "birefringence": null, "reflectance_below_the_gap": null, "electronic_polarisability_Å3_per_formula_unit": null, "electronic_permittivity_tensor": null, "born_charges_e": null}, "structure": {"cell": {"a": 4.072, "b": 14.024, "c": 10.43}, "sites": [["Y", "4a", 0, 0, 0], ["Au", "4c", 0, 0.3531, 0.25], ["Sn", "4c", 0, 0.7028, 0.25], ["Se", "4c", 0, 0.0676, 0.25], ["S", "8f", 0, 0.3684, 0.0257]], "relaxed_in": "r²SCAN+rVV10", "starting_structure": "a calculated one from the Open Quantum Materials Database"}, "ground_state": {"method": "r²SCAN+rVV10", "program": "dft", "energy_above_hull_meV_per_atom": 112, "magnetic_order": "none"}, "notes_on_the_results": {"notes": ["Those differ slightly, which adds to the error of any difference between the runs, and can by itself fail a check.", "The numbers that follow are only as calculated, and are too unsure to count as results. The response to a field didn't converge with the k-points of our usual mesh, and no finer one was run.", "Electronic permittivity ε∞, with the ions held: 9.32 along a, 9.58 along b and 9.23 along c, with a mean of 9.38. Well below the gap and above the vibrations, the mean gives a refractive index of 3.062, and the birefringence is 0.056.", "Born charges in e, as means over directions: Y +4.26 (principal values +3.31, +4.24 and +5.23), Au +0.40 (principal values −0.53, −0.17 and +1.89), Sn +3.86 (principal values +3.16, +3.98 and +4.45), Se −3.41 (principal values −3.74, −3.45 and −3.05), S −2.55 (principal values −3.33, −2.21 and −2.12).", "Where the gap without exact exchange is narrow or closed, as it is here, HSE06's electronic permittivity can be far off.", "The structure's stability wasn't tested in HSE06. In r²SCAN+rVV10 a vibration at Γ is imaginary, at 52i cm⁻¹.", "The remaining notes are on the crystal's structure and ground state.", "At its size, the gap in r²SCAN+rVV10 is typically 20 to 40% too narrow, by our tests, and can be under half the real one."]}, "run_times": {"this_property": ["HSE06 single point (12 atoms, 48 k-points): 34 s on 16 vCPUs (Intel Xeon).", "HSE06 DFPT permittivity and Born charges with their ground state (12 atoms, 48 k-points): 36 min on 32 vCPUs (Intel Xeon).", "r²SCAN DFPT permittivity and Born charges with their ground state (12 atoms, 48 k-points): 69 s on 16 vCPUs (AMD EPYC).", "r²SCAN DFPT permittivity and Born charges with their ground state (12 atoms, 96 k-points, 324-point k-mesh for the density and further k-points of its own for the field's response): 2.5 min on 16 vCPUs (Intel Xeon).", "Together these used 21 vCPU-hours."]}}